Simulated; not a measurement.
{"formula": "NdIr2B2", "space_group": "Fddd", "property": "electric field gradients and quadrupole couplings", "method": {"name": "r²SCAN", "program": "our DFT code", "known_error": "These runs use's own PAW data, which differ from the ground state's."}, "notes": ["The gradients are for atoms at rest. Vzz is the tensor's principal value of largest size. A coupling is the size of eQVzz/h, for the isotope's tabulated quadrupole moment Q (Stone, IAEA, INDC(NDS)-0833, 2021).", "Spin–orbit coupling is left out, which can move the gradients at and beside Ir. In our tests it moved some heavy elements' by next to nothing, and Bi's in Bi₂Se₃ by over half.", "In our tests on five metals of lanthanides with 4f in the core, each relaxed in both codes, our DFT code's and VASP's gradients at atoms other than the lanthanide and Pt differed by up to a quarter, and small ones and their asymmetries by more.", "Any hyperfine field from the 4f moments of Nd is left out.", "The remaining notes are on the crystal's structure and ground state.", "Nd is calculated as trivalent, with its 4f electrons held in the core, so their moment and levels are left out. Its PAW file is pslibrary's, regenerated with an added f projector that was set by agreement with VASP.", "The ground state's values with spin–orbit coupling are our DFT code's without it, plus the changes that VASP finds in r²SCAN, since our DFT code can't add it with our PAW files that hold 4f electrons in the core."], "caution": "Some of these results are doubtful; see the notes after them.", "structure": {"origin_choice": 2, "cell": {"a": 6.052, "b": 9.384, "c": 10.576}, "sites": [["Nd", "8a", 0.125, 0.125, 0.125], ["Ir", "16g", 0.125, 0.125, 0.4948], ["B", "16f", 0.125, 0.4461, 0.125]], "relaxed_in": "r²SCAN", "starting_structure": "a calculated one from the Materials Project"}, "values": {"sites": {"Nd": {"Vzz_1e21_V_per_m2": null}, "Ir": {"Vzz_1e21_V_per_m2": 21.8, "asymmetry": 0.47, "Vzz_axis": "at 68° to its shortest bond (to B)", "isotope": "191Ir", "quadrupole_coupling_size_MHz": 430, "highest_NQR_line_MHz": 223}, "B": {"Vzz_1e21_V_per_m2": 1.15, "asymmetry": 0.96, "isotope": "11B", "quadrupole_coupling_size_MHz": 1.13, "highest_NQR_line_MHz": 0.645}}}, "ground_state": {"method": "r²SCAN", "program": "our DFT code", "energy_above_hull_meV_per_atom": 0, "magnetic_order_without_4f_moments": "none"}, "notes_on_the_results": {"notes": ["In 10²¹ V/m², Vzz comes out as +13.5 (asymmetry 0.10) at Nd. That isn't given as a value, since the 4f electrons are frozen as a round shell, which leaves out their own gradient.", "By Löwdin's projections in our DFT code, Ir's d orbitals hold 7.84 electrons, and dxy + dx²−y² − (dxz + dyz)/2 − dz² is −0.30, with z along the axis of Vzz. These counts move charge from anions to cations, so they compare only between sites with like neighbours, and to about 0.03 electron. A positive imbalance makes Vzz more positive, but uneven p orbitals, which aren't counted, often outweigh it.", "The gradient at Ir is less sure than the known error says.", "At B, a coarser mesh of k-points may change the gradient by up to a quarter, or by 0.04 × 10²¹ V/m² where it is small.", "Where the asymmetry is near 1, Vzz's sign and axis say little.", "The remaining notes are on the crystal's structure and ground state.", "Learned potentials relaxed some other structures of this formula and put them higher, and DFT didn't calculate them, so one may still be lower."]}, "run_times": {"this_property": ["Our DFT code, r²SCAN single point with electric field gradients (10 atoms, 2,880 k-points): 3.2 min on 4 vCPUs (Intel Xeon).", "Our DFT code, r²SCAN single point with electric field gradients on a coarser k-mesh as a check (10 atoms, 1,296 k-points): 73 s on 4 vCPUs (Intel Xeon).", "Our DFT code, r²SCAN single point (10 atoms, 576 k-points): 26 s on 4 vCPUs (AMD EPYC).", "Together these used 19 vCPU-minutes."]}}